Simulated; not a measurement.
{"reaction": "SiH2(NHtBu)2 + H2O → SiH(NHtBu)2(OH) + H2", "what": "Exchange of H in bis(tert-butylamino)silane (BTBAS) with H2O, in the gas", "ligands": {"NHtBu": "tert-butylamido", "OH": "hydroxo"}, "about": "Each species is calculated as one uncharged molecule in vacuum, in its lowest form found, whatever its form in a real solid, liquid or vapour. Molecules are chosen to fill series, and some have never been made.", "series": ["Exchange of H in SiH2Z2 with H2O, in the gas", "Exchange of H in SiH2(NHtBu)2 with a co-reactant, in the gas"], "method": {"program": "The DFT code, in Gaussian basis sets, with all electrons and scalar relativity (X2C).", "structures": "Shapes, conformers and spins were searched with the learned potential OrbMol-v2. The lowest few of each spin were then relaxed in PBE0-D3(BJ), which also gave the harmonic vibrations. That used x2c-TZVPPall on C and H, and the energies' basis on other atoms.", "energies": "Single points on those structures, each with a search for lower electronic states, in x2c-TZVPPall (quadruple zeta from K on) with added diffuse functions, and with no counterpoise correction. Open shells are unrestricted, and so is a singlet where that lowers it. Each species has the spin that is lowest in ωB97M-V, which is the main method. ωB97M(2) is a double hybrid.", "CCSD(T)": "On restricted Hartree–Fock orbitals, in x2c-TZVPPall, plus MP2's change on going to x2c-QZVPPall with added diffuse functions. Hf to Hg instead have cc-pwCVTZ-PP and cc-pwCVQZ-PP, with core potentials. The valence is correlated, with any shells just under it, and the rest is frozen. It isn't extrapolated to a complete basis.", "thermal_terms": "An ideal gas at 1 bar, of rigid rotors with PBE0-D3(BJ)'s unscaled harmonic vibrations. The entropy of modes under about 100 cm⁻¹ is damped by Grimme's formula. Only one conformer counts, so entropies and free energies of floppy molecules are rough. All the methods share these terms, and the spin–orbit shift.", "charges_and_bond_orders": "Intrinsic charges and spin populations come from the DFT code's own form of intrinsic atomic orbitals, and bond orders are Wiberg–Mayer indices in similar orbitals.", "spin_orbit_coupling": "Only degenerate radicals' first-order lowering is counted, from their PBE0 orbitals, or for a free atom from the DFT code's built-in PBE atom."}, "check_against_measurements": "On 30 measured exchange enthalpies (nearly all the mean, per ligand, of replacing all of a centre's halides, methyls or hydrides with HF or water), ωB97M-V is off by a mean of 5 kJ/mol (11%), and passes the marks that were set beforehand. Its changes between like molecules are 19% off, and 58 of the 58 clear ones have the right sign. The other methods' mean errors are PBE0-D3(BJ) 15% on 32, r²SCAN-D4 10% on 32, ωB97M(2) 9.7%, CCSD(T) 7.6%. Cases that the two ωB97M functionals were probably fitted to don't count for those.", "check_of_the_search": "Of 139 random reactions that were searched again, with 2.5 times the effort and other random starts, 0 of 263 species and 2 of 32 saddles came out over 4 kJ/mol lower. The largest fall in a barrier was 41 kJ/mol (13%). The reaction enthalpies moved by a mean of 0.1 kJ/mol (0.04%). That leaves out 1 whose repeat hadn't ended.", "products_less_reactants": {"enthalpy_at_298_K_kJ_per_mol": {"ωB97M-V": -101.3, "PBE0-D3(BJ)": -93.1, "r²SCAN-D4": -106.4, "ωB97M(2)": -100.6, "CCSD(T)": -102.6}, "agreement": "The 5 values agree on its sign. They span 13 kJ/mol, or 13% of ωB97M-V's.", "its_parts_kJ_per_mol": {"ωB97M-V electronic energy": -90.0, "spin–orbit shift": 0.0, "PBE0-D3(BJ) zero-point energy": -14.2, "heating to 298 K": 2.8}, "PBE0-D3(BJ)_entropy_at_298_K_J_per_mol_K": -30, "ωB97M-V_Gibbs_energy_at_1_bar_kJ_per_mol": {"298 K": -92, "500 K": -87, "700 K": -82}, "D3(BJ)_dispersion's_part_of_PBE0's_value_kJ_per_mol": -2.2}, "barrier": {"path": "One step, in the reactant's spin, in which one molecule of the co-reactant binds to the centre, and passes a hydrogen to the leaving ligand's donor atom. No other mechanism was searched, and one may be faster. Any complex of the two reactants isn't calculated here. Where a Lewis acid meets a base such as NH3 or H2O, the barrier from their complex can be higher by 100 kJ/mol or more.", "search": "It's the lowest found in 48 tries with the learned potential OrbMol-v2, refined in PBE0-D3(BJ). Only the potential's own saddle, which lies close by, was followed downhill to both sides.", "check_against_measurements": "This kind of step is unchecked, as the check had no such case. A check on 9 measured activation energies (of β-hydride elimination from alkyls of B, Al and Ga, and of the decay of SiH4, Si2H6 and GeH4) missed its marks, as only 5 gave a saddle in PBE0. With ωB97M-V added for such saddles, 9 of the same cases give one, and ωB97M-V is off by a mean of 10 kJ/mol (6.3%), and most on Si2H6, whose saddle lies under its products. Its changes between like molecules are 83% off, and too few are clear for a verdict.", "from_the_separate_reactants_to_the_saddle_without_tunnelling": {"enthalpy_at_298_K_kJ_per_mol": {"ωB97M-V": 119.2, "PBE0-D3(BJ)": 111.3, "r²SCAN-D4": 105.7, "ωB97M(2)": 124.2, "CCSD(T)": 126.4}, "agreement": "The 5 values agree on its sign. They span 21 kJ/mol, or 17% of ωB97M-V's.", "its_parts_kJ_per_mol": {"ωB97M-V electronic energy": 124.8, "spin–orbit shift": 0.0, "PBE0-D3(BJ) zero-point energy": 0.3, "heating to 298 K": -5.9}, "PBE0-D3(BJ)_entropy_at_298_K_J_per_mol_K": -160, "ωB97M-V_Gibbs_energy_at_1_bar_kJ_per_mol": {"298 K": 167, "500 K": 200, "700 K": 233}, "D3(BJ)_dispersion's_part_of_PBE0's_value_kJ_per_mol": -6.4}, "saddle_in_PBE0-D3(BJ)": {"imaginary_wavenumber_cm⁻¹": 1074, "breaking": [{"bond": "O–H", "length_Å": 1.133, "order": 0.47}, {"bond": "Si–H", "length_Å": 1.774, "order": 0.36}], "forming": [{"bond": "H–H", "length_Å": 1.14, "order": 0.29}, {"bond": "Si–O", "length_Å": 1.88, "order": 0.42}], "moving_hydrogen's_intrinsic_charge_e": 0.32, "centre's_intrinsic_charge_e": 1.2, "atoms_Å": "Si 0.000 0.000 0.000; H 0.995 -1.179 0.876; H -1.020 0.670 -0.862; C -1.120 2.857 1.414; C -1.545 1.484 1.930; C -2.928 1.135 1.384; C -1.608 1.519 3.452; N -0.576 0.448 1.555; H -1.822 3.631 1.733; H -0.127 3.113 1.789; H -1.081 2.864 0.324; H -3.255 0.168 1.773; H -3.662 1.890 1.677; H -2.914 1.083 0.295; H -2.329 2.263 3.793; H -0.632 1.778 3.872; H -1.908 0.546 3.847; H -0.021 0.133 2.333; C 0.998 0.529 -3.244; C 1.631 1.220 -2.037; C 1.033 2.615 -1.872; C 3.133 1.349 -2.258; N 1.435 0.420 -0.824; H 1.433 -0.463 -3.383; H -0.076 0.410 -3.096; H 1.156 1.109 -4.156; H -0.049 2.562 -1.746; H 1.457 3.110 -0.997; H 1.239 3.227 -2.754; H 3.591 0.364 -2.379; H 3.605 1.849 -1.409; H 3.343 1.930 -3.157; H 2.280 -0.020 -0.499; O -0.601 -1.728 -0.434; H 0.226 -1.825 0.335; H -1.464 -1.903 -0.044"}}, "rates": {"method": "Transition-state theory for this one path, with no tunnelling or recrossing, for a free precursor molecule in 100 Pa of the co-reactant. It's capped where the step or its reverse would outrun the collisions of hard spheres 5 Å across. Where the two bind by over about 90 kJ/mol, most of the precursor can be held as their complex, and reacts more slowly than this. It's the forward rate alone, in the high-pressure limit, so a small molecule at a reactor's pressure can be far slower, and a surface far faster. The rates aren't checked against measurements, and an error of 10 kJ/mol changes one 8-fold at 300 °C. The methods share their entropies, whose error can be tenfold too, and isn't in the spread.", "200 °C": {"log10_of_the_rate_per_s": {"ωB97M-V": -11.6, "PBE0-D3(BJ)": -10.7, "r²SCAN-D4": -10.1, "ωB97M(2)": -12.1, "CCSD(T)": -12.4}, "spread_across_methods_in_powers_of_ten": 2.3, "in_ωB97M-V": {"set_by": "the saddle", "ΔH_kJ_per_mol": 119, "log10_of_the_prefactor_of_exp(−ΔH/RT)_per_s": 1.5}}, "300 °C": {"log10_of_the_rate_per_s": {"ωB97M-V": -9.3, "PBE0-D3(BJ)": -8.5, "r²SCAN-D4": -8.0, "ωB97M(2)": -9.7, "CCSD(T)": -9.9}, "spread_across_methods_in_powers_of_ten": 1.9, "in_ωB97M-V": {"set_by": "the saddle", "ΔH_kJ_per_mol": 119, "log10_of_the_prefactor_of_exp(−ΔH/RT)_per_s": 1.6}}, "400 °C": {"log10_of_the_rate_per_s": {"ωB97M-V": -7.6, "PBE0-D3(BJ)": -7.0, "r²SCAN-D4": -6.5, "ωB97M(2)": -8.0, "CCSD(T)": -8.2}, "spread_across_methods_in_powers_of_ten": 1.6, "in_ωB97M-V": {"set_by": "the saddle", "ΔH_kJ_per_mol": 119, "log10_of_the_prefactor_of_exp(−ΔH/RT)_per_s": 1.7}}}, "species": [{"species": "SiH2(NHtBu)2", "name": "bis(tert-butylamino)silane (BTBAS)", "formula": "C8H22N2Si", "spin": "singlet", "starts_relaxed": {"by the learned potential": 32, "by DFT, until clearly higher": 2}, "in_PBE0-D3(BJ)": {"bonds_to_the_centre": [{"ligand": "H", "count": 2, "distances_Å": {"Si–H": 1.486}, "bond_order": 0.91, "relaxed_force_constant_N_per_m": 277, "ligand's_intrinsic_charge_e": -0.16}, {"ligand": "NHtBu", "count": 2, "distances_Å": {"Si–N": 1.719}, "bond_order": 0.87, "relaxed_force_constant_N_per_m": 406, "ligand's_intrinsic_charge_e": -0.35}], "angles_degrees": {"H–Si–H": [111], "H–Si–N": [102, 112, 113], "N–Si–N": [118]}, "centre's_charge_e": {"intrinsic": 1.02, "Bader": 2.96}, "dipole_moment_D": 1.22, "highest_filled_level_eV": -6.43, "orbital_gap_eV": 6.19, "zero_point_energy_kJ_per_mol": 774.4, "entropy_at_298_K_J_per_mol_K": 502, "strongest_harmonic_infrared_bands_[cm⁻¹,km/mol]": [[927, 238], [938, 153], [1271, 189], [2184, 141], [3126, 131]], "atoms_Å": "Si 0.000 0.000 0.000; H 0.107 -1.473 -0.159; H -1.051 0.551 -0.901; C -0.699 2.568 1.665; C -0.980 1.265 2.402; C -2.491 1.071 2.527; C -0.355 1.324 3.794; N -0.390 0.149 1.667; H -1.132 3.407 2.212; H 0.373 2.738 1.564; H -1.143 2.560 0.667; H -2.715 0.136 3.046; H -2.953 1.887 3.088; H -2.950 1.026 1.538; H -0.786 2.135 4.385; H 0.722 1.480 3.722; H -0.527 0.388 4.332; H -0.504 -0.728 2.154; C 3.082 1.693 1.004; C 2.790 0.685 -0.109; C 3.035 -0.725 0.413; C 3.710 0.954 -1.295; N 1.407 0.799 -0.563; H 2.889 2.712 0.659; H 2.442 1.496 1.866; H 4.124 1.637 1.327; H 2.395 -0.942 1.272; H 2.834 -1.466 -0.361; H 4.072 -0.831 0.736; H 3.537 1.956 -1.696; H 3.524 0.232 -2.092; H 4.759 0.889 -1.001; H 1.250 1.619 -1.127"}}, {"species": "H2O", "name": "water", "formula": "H2O", "smiles": "O", "spin": "singlet"}, {"species": "SiH(NHtBu)2(OH)", "name": "bis(tert-butylamino)(hydroxy)silane", "formula": "C8H22N2OSi", "spin": "singlet", "starts_relaxed": {"by the learned potential": 40, "by DFT, until clearly higher": 2}, "in_PBE0-D3(BJ)": {"bonds_to_the_centre": [{"ligand": "H", "count": 1, "distances_Å": {"Si–H": 1.49}, "bond_order": 0.84, "relaxed_force_constant_N_per_m": 270, "ligand's_intrinsic_charge_e": -0.2}, {"ligand": "NHtBu", "count": 2, "distances_Å": {"Si–N": 1.706}, "bond_order": 0.91, "relaxed_force_constant_N_per_m": 443, "ligand's_intrinsic_charge_e": -0.34}, {"ligand": "OH", "count": 1, "distances_Å": {"Si–O": 1.655}, "bond_order": 0.74, "relaxed_force_constant_N_per_m": 437, "ligand's_intrinsic_charge_e": -0.47}], "angles_degrees": {"H–Si–N": [103, 116], "H–Si–O": [107], "N–Si–N": [110], "N–Si–O": [105, 116]}, "centre's_charge_e": {"intrinsic": 1.37, "Bader": 3.1}, "dipole_moment_D": 1.15, "highest_filled_level_eV": -6.59, "orbital_gap_eV": 6.31, "zero_point_energy_kJ_per_mol": 790.6, "entropy_at_298_K_J_per_mol_K": 530, "strongest_harmonic_infrared_bands_[cm⁻¹,km/mol]": [[912, 251], [1060, 168], [1264, 157], [1406, 179], [2178, 182]], "atoms_Å": "Si 0.000 0.000 0.000; H -1.437 0.358 0.165; C 2.553 -0.329 -1.861; C 1.677 0.873 -2.190; C 1.371 0.884 -3.684; C 2.415 2.160 -1.816; N 0.415 0.777 -1.461; H 2.769 -0.378 -0.792; H 3.500 -0.260 -2.397; H 2.058 -1.259 -2.146; H 0.734 1.735 -3.942; H 2.288 0.964 -4.271; H 0.851 -0.032 -3.971; H 1.787 3.033 -2.007; H 3.336 2.270 -2.394; H 2.681 2.156 -0.757; H -0.306 1.366 -1.849; C 1.859 1.007 3.467; C 1.322 -0.095 2.562; C 0.040 -0.662 3.164; C 2.364 -1.205 2.432; N 1.043 0.494 1.252; H 2.100 0.613 4.456; H 2.772 1.439 3.048; H 1.121 1.804 3.583; H -0.369 -1.451 2.532; H 0.238 -1.090 4.149; H -0.711 0.123 3.273; H 2.587 -1.653 3.403; H 3.293 -0.805 2.018; H 1.999 -1.984 1.762; H 1.523 1.364 1.095; O 0.101 -1.651 -0.004; H -0.576 -2.099 -0.509"}}, {"species": "H2", "name": "hydrogen", "formula": "H2", "smiles": "[H][H]", "spin": "singlet"}], "run_times": ["search over shapes, conformers and spins, with the learned potential OrbMol-v2, 4 runs (2 to 34 atoms): 10 to 162 s each on 4 vCPUs (AMD EPYC).", "PBE0-D3(BJ) relaxations and vibrations, in the DFT code, 2 runs (33 to 34 atoms): 94 to 121 s each on 16 vCPUs (AMD EPYC).", "single points in four functionals, with PBE0's charges and bond orders, in the DFT code, 3 runs (33 to 36 atoms): 84 to 107 s each on 16 vCPUs (AMD EPYC).", "PBE0-D3(BJ) relaxations and vibrations, in the DFT code, 2 runs (2 to 3 atoms): 3 to 7 s each on 4 vCPUs (AMD EPYC).", "single points in four functionals, with PBE0's charges and bond orders, in the DFT code, 2 runs (2 to 3 atoms): 10 to 13 s each on 4 vCPUs (AMD EPYC).", "CCSD(T) in a triple-zeta basis, and MP2 in a quadruple-zeta one, in the DFT code (33 atoms): 48 s on one H200.", "CCSD(T) in a triple-zeta basis, and MP2 in a quadruple-zeta one, in the DFT code, 2 runs (2 to 3 atoms): 3 s each on 4 vCPUs (AMD EPYC).", "CCSD(T) in a triple-zeta basis, and MP2 in a quadruple-zeta one, in the DFT code, 2 runs (34 to 36 atoms): 50 to 66 s each on one H100.", "search for the saddle point, with the learned potential OrbMol-v2 (36 atoms): 1,648 s on 4 vCPUs (AMD EPYC).", "PBE0-D3(BJ) saddle search and vibrations, in the DFT code (36 atoms): 110 s on 16 vCPUs (AMD EPYC)."]}